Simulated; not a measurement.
{"formula": "BaAg2RuF8", "space_group": "P2/m", "property": "band gap", "method": {"name": "HSE06, without phonons or spin–orbit coupling", "program": "dft", "known_error": "In our one test on a magnet of a 4d or 5d metal HSE06's gap was about 2 eV wider than the measured one, and in 44 magnetic insulators of 3d metals it missed by 0.7 eV on average."}, "notes": ["Whether the gap is direct is judged in the zone of the magnetic cell, which is twice as large as the crystal's primitive cell and folds its bands.", "The remaining notes are on the crystal's structure and ground state.", "r²SCAN can choose the wrong magnetic order, or give one to a crystal that really has none."], "caution": "The crystal's structure or ground state is in some doubt; see the notes after the results.", "values": {"band_gap_eV": 2.45, "gap_type": "direct", "least_direct_gap_eV": 2.45}, "structure": {"cell": {"a": 4.468, "b": 7.69, "c": 5.519, "beta": 95.63}, "sites": [["Ag", "2i", 0, 0.253, 0], ["Ba", "1g", 0.5, 0, 0.5], ["Ru", "1h", 0.5, 0.5, 0.5], ["F", "2m", 0.0216, 0, 0.7555], ["F", "2n", 0.1402, 0.5, 0.2875], ["F", "4o", 0.3828, 0.3112, 0.7094]], "relaxed_in": "r²SCAN", "starting_structure": "a calculated one from the Alexandria database"}, "ground_state": {"method": "r²SCAN", "program": "dft", "energy_above_hull_meV_per_atom": 63, "band_gap_eV": 0.76, "magnetic_order": "antiferromagnetic", "kind_of_order_is_decided_in_this_method": false}, "notes_on_the_results": {"notes": ["The remaining notes are on the crystal's structure and ground state.", "The magnetic order is undecided, since the lowest states are too close to rank with confidence.", "The gap depends on the order: in r²SCAN and on the same k-points, another state, with a net moment of 2.0 μB per formula unit, has a gap that is 0.18 eV narrower.", "The ground state leaves out spin–orbit coupling, which is strong on Ru, and can change or remove the moments, and with them the order and any gap."]}, "run_times": {"this_property": ["HSE06 single point with band energies (24 atoms, 24 k-points, bands at 4 k-points, spin-polarised): 2.1 min on 16 vCPUs (AMD EPYC)."]}}